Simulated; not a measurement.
{"formula": "AuClF2", "space_group": "Pnna", "property": "electric field gradients and quadrupole couplings", "method": {"name": "r²SCAN+rVV10", "program": "dft", "known_error": "These runs use's own PAW data, which differ from the ground state's."}, "notes": ["The gradients are for atoms at rest. Vzz is the tensor's principal value of largest size. A coupling is the size of eQVzz/h, for the isotope's tabulated quadrupole moment Q (Stone, IAEA, INDC(NDS)-0833, 2021).", "Spin–orbit coupling is left out, which can move the gradients at and beside Au. In our tests it moved some heavy elements' by next to nothing, and Bi's in Bi₂Se₃ by over half.", "The remaining notes are on the crystal's structure and ground state.", "In our tests on compounds of Rh, Ir, Pd, Pt or Au with oxygen or a halogen, the gap in r²SCAN+rVV10 was typically 30 to 50% narrower than HSE06's, which may itself be too wide."], "values": {"sites": {"Au": {"Vzz_1e21_V_per_m2": -11.0, "asymmetry": 0.03, "Vzz_axis": "at 86° to its shortest bond (to F)", "isotope": "197Au", "quadrupole_coupling_size_MHz": 145, "highest_NQR_line_MHz": 72.8}, "Cl": {"Vzz_1e21_V_per_m2": -27.4, "asymmetry": 0.53, "isotope": "35Cl", "quadrupole_coupling_size_MHz": 54.0, "highest_NQR_line_MHz": 28.3}, "F": {"Vzz_1e21_V_per_m2": 25.2, "asymmetry": 0.07}}}, "structure": {"cell": {"a": 7.256, "b": 4.159, "c": 9.306}, "sites": [["Au", "4c", 0.25, 0, 0.0829], ["Cl", "4d", 0.0675, 0.25, 0.25], ["F", "8e", 0.117, 0.2256, 0.9343]], "relaxed_in": "r²SCAN+rVV10", "starting_structure": "a calculated one from the Open Quantum Materials Database"}, "ground_state": {"method": "r²SCAN+rVV10", "program": "dft", "energy_above_hull_meV_per_atom": 0, "magnetic_order": "none"}, "notes_on_the_results": {"notes": ["Among the atoms of Au, Vzz lies along 2 different directions.", "By Löwdin's projections in the DFT code, Au's d orbitals hold 9.02 electrons, and dxy + dx²−y² − (dxz + dyz)/2 − dz² is −0.75, with z along the axis of Vzz. These counts move charge from anions to cations, so they compare only between sites with like neighbours, and to about 0.03 electron. A positive imbalance makes Vzz more positive, but uneven p orbitals, which aren't counted, often outweigh it.", "The gradient at Au is less sure than the known error says. Those of linear gold(I) were 11 to 38% too small, and those of square-planar gold(III) up to 1.9 mm/s off, most of all where the measured one is near zero."]}, "run_times": {"this_property": ["r²SCAN+rVV10 single point with electric field gradients (16 atoms, 144 k-points): 34 s on 4 vCPUs (Intel Xeon).", "r²SCAN+rVV10 single point (16 atoms, 144 k-points): 8 s on 16 vCPUs (Intel Xeon).", "Together these used 4.4 vCPU-minutes."]}}